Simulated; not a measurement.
{"reaction": "[Bi(H₂O)₈]³⁺ + HPO₄²⁻ ⇌ [Bi(H₂PO₄)(OH)(H₂O)₄]⁺ + 3 H₂O", "what": "Binding of HPO₄²⁻, to give Bi(III) with 1 × phosphate, at a net charge of +1", "ligand": {"name": "phosphate", "as_a_neutral_molecule": "H₃PO₄", "SMILES_without_its_movable_protons,_and_with_its_donors_numbered": "[O-:1]P([O-:2])([O-:3])=[O:4]"}, "about": "An equilibrium in water at 25 °C and infinite dilution, of the sort that decides what wet etches, cleans and polishes dissolve and keep in solution. A complex here has one central atom, and is given in its lowest form found, with whatever number of bound waters that has. Ions and ligands are crossed to fill series, so many of these species would really precipitate, polymerise or react further, or form too slowly to be seen, and none of that is considered.", "series": ["Binding of HPO₄²⁻, to give M(III) with 1 × phosphate, at a net charge of +1", "Binding of L, with a charge of −2, to give Bi(III) with 1 × L, at a net charge of +1", "Binding of HPO₄²⁻, to give Bi(III) with n × phosphate, at a net charge of +3 − 2n"], "method": {"solvent": "There are two models of the water, both inside a continuum. The fuller one gives each solute 12 explicit outer waters, beyond any that are bound to its centre. The other has no outer waters. The continuum has no hydrogen bonds, and hydrates small or highly charged ions too weakly, so without outer waters a reaction that neutralises charge is often too favourable by many powers of ten.", "structures": "The learned potential OrbMol-v2, with a cheap continuum and corrections from DFT, searched the number of bound waters, the donors, the protons' places, the shape and the conformation. The lowest forms were then relaxed in B3LYP-D4 by PySCF, in C-PCM water with SMD's radii, with def2-SVP on H to F, def2-TZVP on heavier atoms (less the main groups' f functions), and diffuse functions on N, chalcogens and halogens. They were ranked by their free energy in ωB97M-V, the main method, less 8 kJ/mol for each bound water, which is our estimate of its gain from outer waters. The lowest was given outer waters, as were any close second and any likely form with one or two more bound waters, which may last only among outer ones. The lowest of those was then taken, by that method and the potential's vibrations, or by DFT's own where those were in doubt. It's used in every method. The model with no outer waters uses the form from which that cluster was begun, which needn't be its own lowest. Except under its clusters, a species is described below as it is with no outer waters.", "outer_waters": "The learned potential searched about 250 arrangements of the outer waters on that form, and B3LYP-D4 relaxed the whole of the likeliest cluster in which the solute keeps its protons and ligands. Its vibrations are from one-sided differences of DFT's forces, less the potential's estimate of their anharmonic error. A solute X has the chemical potential of X(H₂O)₁₂, less that of (H₂O)₁₂ at a twelfth of the liquid's concentration. One minimum so stands for the liquid's many arrangements. Bound waters may come off as it relaxes, which leaves more than 12 outer ones, and those further ones are subtracted at water's own chemical potential. The solute's conformation isn't searched again among the waters, so it may keep an inner hydrogen bond that they would really open. A free ligand, or an ion with only water's ligands, usually has the mean of two or three independent searches. Any CCSD(T) value with outer waters is ωB97M-V's, plus what CCSD(T) changes in the reaction without them, in which each proton is for this counted as H₃O⁺ less H₂O. There is none if a species has another form among the waters.", "free_energies": "All methods share the terms for nuclear motion: a rigid rotor with B3LYP-D4's unscaled harmonic vibrations, from differences of its forces, with Grimme's free-rotor entropy for modes under about 100 cm⁻¹. Small imaginary wavenumbers, which waters' nearly free turns often give, count as real. The terms include the spin's multiplicity and the symmetry number, which for a complex and its clusters is that of its donors on the nearest ideal polyhedron, halved if it's chiral and its ligand isn't. A linear complex has the whole molecule's, if that is larger. Other forms, conformers and orbital degeneracy aren't counted. Solutes are at 1 mol/L, and water is the pure liquid.", "energies": "Final energies are single points by PySCF, in the def2-TZVPD basis with density fitting, in SMD's continuum of water at 25 °C, with SMD18's radii for Br and I and at least 2 Å for each metal. Elements past Kr have def2's scalar-relativistic core potentials, and there is no other relativity, no spin–orbit coupling and no counterpoise correction. The second continuum is C-PCM, with 1.2 times the van der Waals radii (1.32 Å for H, and at least 2.4 Å for metals) and no surface tensions. The values in a vacuum are on the same structures. There most ions with two or more negative charges don't bind their last electrons, which only the basis holds in. CCSD(T) is a composite estimate of its basis limit in a vacuum, with ωB97M-V's solvation energy added: Hartree–Fock in quadruple zeta, MP2's correlation extrapolated from triple and quadruple zeta (both by PySCF), and Psi4's DLPNO-CCSD(T) less its local MP2 in triple zeta, with its normal cut-offs, but for a tight one on pairs and looser ones on triples. The bases are jun-cc-pV(n+d)Z for H, B to F and Al to Cl, cc-pwCVnZ for the d block, and aug-cc-pwCVnZ less its highest diffuse shell for the heavier p block, with core potentials from Cu on. The d block's outer cores and the heavier p block's d shells are correlated, and other cores are frozen. On 14 small reactions of ours, the local approximation was 0.014 eV (0.6% of their mean size) from canonical CCSD(T) on average, and at most 0.04 eV (3%), and bound every complex a little too weakly.", "water": "With outer waters, a water molecule's chemical potential is the step from (H₂O)₁₂ to (H₂O)₁₃, by the means of about 16 searches of each. Without them, it's that of one molecule in the continuum, at 55.34 mol/L.", "properties": "Charges, spins and Wiberg's bond orders are of ωB97M-V's orbitals in SMD, in intrinsic atomic orbitals that are built on the free atoms' Hartree–Fock orbitals. The frontier levels are that calculation's too, where the lowest empty one is often a diffuse state, and the dipole is about the centre of mass.", "tests": "Of 464 species that were searched again with twice the starts, 13 came out over 14 kJ/mol lower with outer waters, which is 2.5 powers of ten in a constant, and 13 as much higher. The largest fall was 25 kJ/mol. Of 925 searches of outer waters on ions that had several, 1 ended over 25 kJ/mol above their middle one, or the lower of two. Such a stray is left out, but wouldn't be noticed in a complex with a ligand, which nearly always has only one. In 189 reactions with no outer waters, ωB97M-V/def2-QZVPPD was 2.9 kJ/mol from the main method on average (4.2% of their free energies' mean size). In 189 reactions with no outer waters, ωB97M-V by Psi4 was 0.9 kJ/mol from the main method on average (1.3% of their free energies' mean size).", "runs": "The runs below include those on rival forms, whose warnings needn't apply to the forms that are used."}, "results": [{"model": "with 12 outer waters", "equation": "[Bi(H₂O)₈]³⁺ + HPO₄²⁻ ⇌ [Bi(H₂PO₄)(OH)(H₂O)₄]⁺ + 3 H₂O", "known_error": "Against 553 binding constants that were measured, or follow from measured constants, ωB97M-V's values with 12 outer waters were 2.5 powers of ten off on average (50% of their mean size), with a mean error of +1.8. The other methods' average misses were: PBE0-D3(BJ) 3.3, r²SCAN-D4 2.9, CCSD(T) 2.5 (on 131). Between like-charged cases that differ only in the ion or the ligand, the 2741 changes were off by 67% of their measured mean size, and 92% of the 1754 of a power of ten or more had the right sign. Within one oxidation state, the 2708 changes were off by 67% of their measured mean size, and 92% of the 1736 of a power of ten or more had the right sign. The check of ωB97M-V, whose marks were 2 powers of ten, 50% and 85%, was missed. For the 270 with a ligand that we class, like this one, as binding by one donor, the mean error was +0.3, with a standard deviation of 1.9. For the 22 with this case's charges, the mean error was +1.6, with a standard deviation of 1.7. For the 3 with this ion, the mean error was +3.4. For the 30 with this ligand, the mean error was −0.5, with a standard deviation of 2.0.", "scatter": "Independent searches of one solute's outer waters scatter by about 6 kJ/mol, which here is a standard deviation of about 1.4 in the value.", "log₁₀ K of binding": {"ωB97M-V": 5.6, "PBE0-D3(BJ)": 6.4, "r²SCAN-D4": 4.0, "CCSD(T)": 9.1}, "agreement": "The 4 methods agree in sign, and span 5.1, or 91% of ωB97M-V's value. They share the structures and the model of the water, whose errors aren't in that spread."}, {"model": "with no outer waters", "equation": "[Bi(H₂O)₈]³⁺ + HPO₄²⁻ ⇌ [Bi(H₂PO₄)(OH)(H₂O)₄]⁺ + 3 H₂O", "known_error": "Against 553 binding constants that were measured, or follow from measured constants, ωB97M-V's values with no outer waters were 9.3 powers of ten off on average (185% of their mean size), with a mean error of +9.3. The other methods' average misses were: PBE0-D3(BJ) 10.0, r²SCAN-D4 10.1, LC-ωPBE-D3(BJ) 10.4, CCSD(T) 9.1 (on 188). Between like-charged cases that differ only in the ion or the ligand, the 2741 changes were off by 121% of their measured mean size, and 93% of the 1754 of a power of ten or more had the right sign. Within one oxidation state, the 2708 changes were off by 120% of their measured mean size, and 93% of the 1736 of a power of ten or more had the right sign. The check of ωB97M-V, whose marks were 2 powers of ten, 50% and 85%, was missed. For the 270 with a ligand that we class, like this one, as binding by one donor, the mean error was +6.9, with a standard deviation of 5.1. For the 22 with this case's charges, the mean error was +14.4, with a standard deviation of 6.3. For the 3 with this ion, the mean error was +9.9. For the 30 with this ligand, the mean error was +6.5, with a standard deviation of 3.8.", "log₁₀ K of binding": {"ωB97M-V": 22.2, "PBE0-D3(BJ)": 23.1, "r²SCAN-D4": 22.2, "LC-ωPBE-D3(BJ)": 23.4, "CCSD(T)": 25.7}, "agreement": "The 5 methods agree in sign, and span 3.5, or 16% of ωB97M-V's value. They share the structures and the model of the water, whose errors aren't in that spread.", "in_another_continuum": {"ωB97M-V in C-PCM": 35.4}}], "free_energy's_parts_kJ_per_mol": {"ωB97M-V energy in a vacuum": -2387.4, "ωB97M-V SMD solvation": 2287.4, "B3LYP-D4 nuclear motion, with spin and symmetry": -27.0, "total with no outer waters": -127.0, "ωB97M-V change to the model with outer waters": 95.2, "total with 12 outer waters": -31.8}, "species": [{"species": "[Bi(H₂O)₈]³⁺", "spin": "singlet", "coordination_number": 8, "shape": "square antiprismatic", "bonds_to_the_centre": [{"donor": "H₂O", "B3LYP-D4_lengths_Å": [2.504, 2.509, 2.511, 2.514, 2.514, 2.516, 2.525, 2.53], "ωB97M-V_bond_orders": [0.24, 0.24, 0.23, 0.23, 0.23, 0.23, 0.23, 0.23]}], "ωB97M-V_charges_e": {"Bi": 1.86, "H₂O, on average": 0.14}, "most_positive_proton": {"on": "O", "ωB97M-V_charge_e": 0.435, "B3LYP-D4_bond_length_Å": 0.972}, "ωB97M-V_levels_eV": {"highest filled": -11.112, "lowest empty": 0.342}, "ωB97M-V_dipole_D": 4.78, "ωB97M-V_SMD_solvation_energy_kJ_per_mol": -1848.2, "CCSD_T1_diagnostic": 0.0111, "B3LYP-D4_zero_point_energy_kJ_per_mol": 506.8, "B3LYP-D4_symmetric_stretch_of_the_bonds_to_the_centre_cm⁻¹": 307, "symmetry_number": 8, "searched": {"relaxations by the learned potential": 264, "constitutions ranked by DFT": 14, "forms that DFT began to relax": 6}, "other_forms": [{"form": "[Bi(H₂O)₉]³⁺", "spin": "singlet", "shape": "tricapped trigonal prismatic", "donors": {"H₂O": 9}, "free_energy_above_it_with_no_outer_waters_kJ_per_mol": {"ωB97M-V": 1.1, "PBE0-D3(BJ)": 6.5, "r²SCAN-D4": 0.2, "LC-ωPBE-D3(BJ)": 7.2}}, {"form": "[Bi(H₂O)₇]³⁺", "spin": "singlet", "shape": "capped trigonal prismatic", "donors": {"H₂O": 7}, "free_energy_above_it_with_no_outer_waters_kJ_per_mol": {"ωB97M-V": 16.7, "PBE0-D3(BJ)": 12.4, "r²SCAN-D4": 18.5, "LC-ωPBE-D3(BJ)": 12.3}}], "forms_compared_with_outer_waters": {"about": "Each is from its own search, and as DFT left it. Their free energies are by ωB97M-V and the learned potential's vibrations, and are unsure by about 10 kJ/mol. ", "forms": [{"form": "[Bi(H₂O)₈]³⁺", "spin": "singlet", "shape": "square antiprismatic", "donors": {"H₂O": 8}, "free_energy_kJ_per_mol": 0}, {"form": "[Bi(H₂O)₈]³⁺", "spin": "singlet", "shape": "dodecahedral", "donors": {"H₂O": 8}, "free_energy_kJ_per_mol": 7}]}, "its_clusters_with_outer_waters": [{"hydrogen_bonds_given_to_the_outer_waters": 15, "hydrogen_bonds_taken_from_them": 6, "ωB97M-V_charge_on_them_e": 0.73, "B3LYP-D4_bonds_to_the_centre_Å": {"H₂O": [2.469, 2.471, 2.498, 2.564, 2.564, 2.583, 2.588, 2.599]}, "ωB97M-V_chemical_potential_less_that_with_no_outer_waters_kJ_per_mol": -25.7}, {"hydrogen_bonds_given_to_the_outer_waters": 16, "hydrogen_bonds_taken_from_them": 6, "ωB97M-V_charge_on_them_e": 0.73, "B3LYP-D4_bonds_to_the_centre_Å": {"H₂O": [2.464, 2.497, 2.508, 2.54, 2.566, 2.571, 2.582, 2.61]}, "ωB97M-V_chemical_potential_less_that_with_no_outer_waters_kJ_per_mol": -30.3}]}, {"species": "HPO₄²⁻", "spin": "singlet", "the_ligands'_movable_protons_are_on": {"phosphoryl O": 1}, "most_positive_proton": {"on": "O", "ωB97M-V_charge_e": 0.405, "B3LYP-D4_bond_length_Å": 0.97}, "ωB97M-V_most_negative_donor's_charge_e": -1.22, "ωB97M-V_levels_eV": {"highest filled": -8.876, "lowest empty": 1.12}, "ωB97M-V_dipole_D": 5.08, "ωB97M-V_SMD_solvation_energy_kJ_per_mol": -1017.7, "CCSD_T1_diagnostic": 0.0162, "B3LYP-D4_zero_point_energy_kJ_per_mol": 65.9, "symmetry_number": 1, "searched": {"relaxations by the learned potential": 176, "constitutions ranked by DFT": 1, "forms that DFT began to relax": 3}, "its_clusters_with_outer_waters": [{"hydrogen_bonds_given_to_the_outer_waters": 1, "hydrogen_bonds_taken_from_them": 10, "ωB97M-V_charge_on_them_e": -0.66, "ωB97M-V_chemical_potential_less_that_with_no_outer_waters_kJ_per_mol": -61.8}, {"hydrogen_bonds_given_to_the_outer_waters": 1, "hydrogen_bonds_taken_from_them": 8, "ωB97M-V_charge_on_them_e": -0.56, "ωB97M-V_chemical_potential_less_that_with_no_outer_waters_kJ_per_mol": -60.8}, {"hydrogen_bonds_given_to_the_outer_waters": 1, "hydrogen_bonds_taken_from_them": 10, "ωB97M-V_charge_on_them_e": -0.68, "ωB97M-V_chemical_potential_less_that_with_no_outer_waters_kJ_per_mol": -68.3}]}, {"species": "[Bi(H₂PO₄)(OH)(H₂O)₄]⁺", "spin": "singlet", "coordination_number": 6, "shape": "pentagonal pyramidal", "bonds_to_the_centre": [{"donor": "phosphoryl O of H₂PO₄", "B3LYP-D4_lengths_Å": [2.326], "ωB97M-V_bond_orders": [0.37]}, {"donor": "OH", "B3LYP-D4_lengths_Å": [2.145], "ωB97M-V_bond_orders": [0.66]}, {"donor": "H₂O", "B3LYP-D4_lengths_Å": [2.485, 2.506, 2.565, 2.603], "ωB97M-V_bond_orders": [0.25, 0.25, 0.2, 0.18]}], "ωB97M-V_charges_e": {"Bi": 1.81, "H₂PO₄": -0.82, "OH": -0.46, "H₂O, on average": 0.12}, "the_ligands'_movable_protons_are_on": {"phosphoryl O": 2}, "most_positive_proton": {"on": "O", "ωB97M-V_charge_e": 0.437, "B3LYP-D4_bond_length_Å": 0.972}, "ωB97M-V_levels_eV": {"highest filled": -10.79, "lowest empty": 0.573}, "ωB97M-V_dipole_D": 21.93, "ωB97M-V_SMD_solvation_energy_kJ_per_mol": -486.0, "CCSD_T1_diagnostic": 0.0136, "B3LYP-D4_zero_point_energy_kJ_per_mol": 391.5, "symmetry_number": 1, "searched": {"relaxations by the learned potential": 660, "constitutions ranked by DFT": 94, "forms that DFT began to relax": 22}, "other_forms": [{"form": "[Bi(H₂PO₄)(OH)(H₂O)₃]⁺", "spin": "singlet", "shape": "square pyramidal", "donors": {"phosphoryl O of H₂PO₄": 1, "H₂O": 3, "OH": 1}, "the_ligands'_movable_protons_are_on": {"phosphoryl O": 2}, "free_energy_above_it_with_no_outer_waters_kJ_per_mol": {"ωB97M-V": 0.1, "PBE0-D3(BJ)": -2.9, "r²SCAN-D4": 1.0, "LC-ωPBE-D3(BJ)": -4.0}}, {"form": "[Bi(HPO₄)(H₂O)₄]⁺", "spin": "singlet", "shape": "octahedral", "donors": {"phosphoryl O of HPO₄": 2, "H₂O": 4}, "the_ligands'_movable_protons_are_on": {"phosphoryl O": 1}, "free_energy_above_it_with_no_outer_waters_kJ_per_mol": {"ωB97M-V": 11.1, "PBE0-D3(BJ)": 11.8, "r²SCAN-D4": 15.7, "LC-ωPBE-D3(BJ)": 9.8}}], "B3LYP-D4_harmonic_wavenumbers_cm⁻¹": "78i 48 55 64 77 86 95 111 114 139 145 156 158 182 190 206 217 224 252 268 294 328 331 382 384 398 404 459 465 473 483 489 493 508 549 594 797 844 866 893 939 1001 1056 1203 1308 1555 1558 1568 1600 2870 3493 3735 3744 3745 3756 3771 3787 3817 3823 3824", "B3LYP-D4_atoms_Å": "Bi 0.000 0.000 0.000; O 1.898 -1.264 -0.459; P 3.250 -1.292 0.250; O 3.650 0.192 0.641; O 4.381 -1.965 -0.432; O 2.880 -2.022 1.651; O 1.355 1.365 0.950; O -1.220 2.154 -0.807; O 1.044 0.920 -2.059; O 0.232 -1.357 2.094; O -1.648 0.765 1.810; H -0.372 -2.118 2.098; H 1.080 1.538 1.866; H -1.342 0.504 2.695; H 2.009 0.804 -2.036; H -2.177 2.105 -0.644; H 2.828 0.751 0.848; H 0.891 1.873 -2.180; H -0.920 2.932 -0.307; H -1.747 1.731 1.845; H 3.618 -2.120 2.276; H 1.142 -1.734 2.119", "forms_compared_with_outer_waters": {"about": "Each is from its own search, and as DFT left it. Their free energies are by ωB97M-V and the learned potential's vibrations, and are unsure by about 10 kJ/mol. ", "forms": [{"form": "[Bi(H₂PO₄)(OH)(H₂O)₄]⁺", "spin": "singlet", "shape": "pentagonal pyramidal", "donors": {"phosphoryl O of H₂PO₄": 1, "OH": 1, "H₂O": 4}, "the_ligands'_movable_protons_are_on": {"phosphoryl O": 2}, "free_energy_kJ_per_mol": 0}, {"form": "[Bi(H₂PO₄)(OH)(H₂O)₆]⁺", "spin": "singlet", "shape": "dodecahedral", "donors": {"phosphoryl O of H₂PO₄": 1, "OH": 1, "H₂O": 6}, "the_ligands'_movable_protons_are_on": {"phosphoryl O": 2}, "free_energy_kJ_per_mol": 13}]}, "its_clusters_with_outer_waters": [{"hydrogen_bonds_given_to_the_outer_waters": 8, "hydrogen_bonds_taken_from_them": 5, "ωB97M-V_charge_on_them_e": 0.32, "B3LYP-D4_bonds_to_the_centre_Å": {"phosphoryl O of H₂PO₄": [2.372], "OH": [2.133], "H₂O": [2.477, 2.543, 2.571, 2.58]}, "ωB97M-V_chemical_potential_less_that_with_no_outer_waters_kJ_per_mol": -23.5}], "the_first_cluster's_B3LYP-D4_atoms_Å": "Bi 0.000 0.000 0.000; O 1.866 -1.415 -0.379; P 3.082 -1.662 0.506; O 3.545 -0.287 1.147; O 4.260 -2.295 -0.172; O 2.530 -2.562 1.696; O 1.305 0.993 1.363; O -1.340 1.986 -0.852; O 1.423 1.131 -1.683; O -0.167 -1.822 1.819; O -1.766 0.831 1.673; H -0.822 -2.443 1.408; H 0.897 1.827 1.685; H -1.658 0.397 2.558; H 1.742 0.504 -2.393; H -1.697 1.632 -1.698; H 2.764 0.327 1.338; H 0.943 1.831 -2.152; H -0.827 2.806 -1.022; H -1.474 1.761 1.801; H 3.210 -2.873 2.386; H 0.700 -2.281 1.864; O 2.174 -0.578 -3.593; H 2.482 -0.183 -4.423; H 2.854 -1.262 -3.344; O -0.460 -1.503 -3.338; H -0.323 -2.204 -2.654; H 0.442 -1.149 -3.498; O -2.384 0.246 -2.648; H -1.667 -0.386 -2.934; H -2.985 0.328 -3.402; O 0.103 -3.378 -1.391; H 0.811 -2.839 -0.981; H -0.655 -3.318 -0.769; O 0.188 4.253 -0.677; H 1.128 4.204 -0.915; H -0.104 5.131 -0.970; O 6.202 -3.381 1.408; H 5.546 -3.015 0.763; H 6.432 -4.259 1.067; O 4.021 -2.420 -2.889; H 4.125 -2.411 -1.905; H 3.719 -3.316 -3.101; O -2.062 -3.030 0.352; H -2.604 -2.226 0.130; H -2.688 -3.724 0.607; O -1.235 -0.542 3.966; H -0.801 -1.164 3.335; H -1.973 -1.039 4.350; O 4.342 -3.335 3.389; H 4.168 -4.217 3.752; H 5.100 -3.451 2.757; O -3.399 -0.723 -0.215; H -3.084 -0.082 0.450; H -3.086 -0.369 -1.081; O -0.326 3.226 1.876; H -0.165 3.724 1.044; H -0.265 3.874 2.594"}], "run_times": ["a search by a learned potential (OrbMol-v2, with a cheap continuum), with single points by B3LYP-D4 in C-PCM water in PySCF, 3 runs (3 to 28 atoms): 18 to 416 s each on 8 vCPUs (AMD EPYC).", "relaxation of the likeliest forms by B3LYP-D4 in C-PCM water, in PySCF, 3 runs (22 to 28 atoms): 433 to 1,050 s each on 8 vCPUs (AMD EPYC, Intel Xeon).", "a search by a learned potential (OrbMol-v2, with a cheap continuum), with single points and forces by B3LYP-D4 in C-PCM water in PySCF (28 atoms): 463 s on 8 vCPUs (AMD EPYC).", "relaxation of the likeliest forms by B3LYP-D4 in C-PCM water, in PySCF, 2 runs (3 to 6 atoms): 17 to 89 s each on 4 vCPUs (AMD EPYC, Intel Xeon).", "vibrations by B3LYP-D4 in C-PCM water, in PySCF, 2 runs (3 to 6 atoms): 5 to 32 s each on 4 vCPUs (AMD EPYC).", "def2-TZVPD single points in PySCF, in four functionals in SMD water, and in ωB97M-V also in C-PCM and a vacuum, 16 runs (3 to 28 atoms): 11 to 1,415 s each on 4 vCPUs (AMD EPYC, Intel Xeon).", "vibrations by B3LYP-D4 in C-PCM water, in PySCF, 6 runs (19 to 28 atoms): 353 to 807 s each on 16 vCPUs (AMD EPYC, Intel Xeon).", "a search of outer waters by a learned potential (OrbMol-v2, with a cheap continuum), 9 runs (42 to 64 atoms): 477 to 1,553 s each on 32 vCPUs (AMD EPYC, Intel Xeon).", "relaxation with outer waters by B3LYP-D4 in C-PCM water, in PySCF, 8 runs (42 to 64 atoms): 444 to 1,262 s each on 16 vCPUs (AMD EPYC, Intel Xeon).", "def2-TZVPD single points in PySCF, in three functionals in SMD water, 6 runs (58 to 64 atoms): 803 to 1,341 s each on 32 vCPUs (AMD EPYC, Intel Xeon).", "vibrations with outer waters by B3LYP-D4 in C-PCM water, in PySCF, 12 runs (42 to 61 atoms): 1,220 to 2,537 s each on 32 vCPUs (AMD EPYC, Intel Xeon).", "def2-TZVPD single points in PySCF, in three functionals in SMD water, 3 runs (42 atoms): 458 to 508 s each on 16 vCPUs (AMD EPYC).", "a search by a learned potential (OrbMol-v2, with a cheap continuum), with single points by B3LYP-D4 in C-PCM water in PySCF (25 atoms): 493 s on 16 vCPUs (AMD EPYC).", "a search by a learned potential (OrbMol-v2, with a cheap continuum), with single points and forces by B3LYP-D4 in C-PCM water in PySCF, 2 runs (22 to 28 atoms): 530 to 696 s each on 16 vCPUs (AMD EPYC).", "relaxation of the likeliest forms by B3LYP-D4 in C-PCM water, in PySCF (28 atoms): 1,124 s on 16 vCPUs (AMD EPYC).", "def2-TZVPD single points in PySCF, in four functionals in SMD water, and in ωB97M-V also in C-PCM and a vacuum (28 atoms): 822 s on 8 vCPUs (AMD EPYC).", "a search for forms with more bound waters by a learned potential (OrbMol-v2, with a cheap continuum), with single points by B3LYP-D4 in C-PCM water in PySCF (28 atoms): 153 s on 8 vCPUs (Intel Xeon).", "relaxation with outer waters by B3LYP-D4 in C-PCM water, in PySCF (64 atoms): 791 s on 32 vCPUs (AMD EPYC)."]}